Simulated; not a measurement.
{"material": "amorphous Tb₀.₈Sr₀.₂O₁.₄ on 4H-SiC", "family": "amorphous insulators on GaN and silicon carbide", "design": {"channel": "4H-SiC", "host": "Tb", "guest": "Sr", "share": 0.2, "nitrogen": 0}, "what": "one periodic stack of amorphous Tb₀.₈Sr₀.₂O₁.₄ and 4H-SiC(0001), with two interfaces", "formula": "Sr8Tb32C120H24O68Si120", "method": "Quenched from the melt with the learned potential PET-MAD, and partly relaxed in r²SCAN (our DFT code) with the channel's inner planes held. The barriers use this stack's line-up, HSE06 edges for the channel, and dielectric-dependent PBE0 edges for the vibrating glass. The channel is two mirrored halves, whose backs are capped with hydrogen and face each other across a gap.", "check_against_measurements": {"summary": "Barriers for holes were compared with 18 photoemission values from three groups, mostly of simple oxides on GaN. A change of insulator within one group's values was 0.63 eV off, against 1.03 eV for predicting no change, but among the metal oxides alone it was hardly better than predicting no change. Barriers for electrons failed the same check (1.6 eV off, no better than no change), and oxynitrides, the interface's own dipole and the other properties are unchecked.", "properties": {"barrier for holes": {"bar": "missed, with an error in a change of 0.63 eV, where 0.5 was allowed and predicting no change gives 1.03", "least_change_taken_as_resolved": "0.65 eV"}}, "failed": {"barrier for electrons": "an error in a change of 1.63 eV, against a bar of 0.50 and 1.60 for predicting no change"}}, "known_limit": "Against 12 measured cases on GaN and SiC, ten of this method's conduction edges were within about 0.8 eV, as often high as low. MgO's was about 3 eV too low, and that of an oxide of Al and Ti 1.5 eV too high. So a change in the barrier for electrons between insulators was no better than predicting none. Where our DFT code holds a lanthanide's 4f shell in the core, it uses pslibrary's PAW files with an added f projector. That projector was set by agreement with VASP, so a repeat in VASP isn't wholly independent.", "caveats": ["The learned potential treated Tb as Y. DFT has Tb with its 4f shell in the core, so the edges leave out any 4f levels.", "By our own rule, a cell is partly crystallised if its cations' strongest Bragg peak is over half a perfect crystal's. Glassy ones have 0.15 to 0.4 of it, and some lie between.", "The hybrid's gaps of these glasses can miss those of real films by about 2 eV either way. Silica's is 9.9 eV against a measured 8.9 (Afanas'ev and Stesmans, 2000), and MgO's barriers on GaN are 2.3 eV for holes and 0.1 for electrons, against a measured 1.2 and 2.8 (Supardan and colleagues, 2019)."], "quench_ps": 13.8, "partly_crystallised": false, "strongest_bragg_peak_of_the_cations": 0.24, "barriers_ev": {"electrons": -0.155, "holes": 2.188}, "r2scan_gap_at_one_k_point_ev": 1.776, "largest_force_left_ev_angstrom": 0.445, "structure_from_learned_potential": {"lattice_angstrom": [[9.228, 5.328, 0.0], [-9.228, 5.328, 0.0], [0.0, 0.0, 47.764]], "sites_fractional": [["Si", 0.9995, 0.4999, 0.5763], ["Si", 0.1671, 0.8365, 0.5748], ["Si", 0.9953, 0.9964, 0.5737], ["Si", 0.169, 0.3322, 0.5769], ["Si", 0.3348, 0.6677, 0.574], ["Si", 0.3416, 0.1688, 0.5729], ["Si", 0.5022, 0.4998, 0.5731], ["Si", 0.6656, 0.8346, 0.5747], ["Si", 0.5008, 0.0012, 0.5735], ["Si", 0.6681, 0.3342, 0.5709], ["Si", 0.8311, 0.6664, 0.5743], ["Si", 0.8357, 0.1675, 0.5755], ["C", 0.1664, 0.6678, 0.5616], ["C", 0.3345, 0.9997, 0.5599], ["C", 0.1677, 0.1653, 0.5617], ["C", 0.3333, 0.4988, 0.5612], ["C", 0.5004, 0.8346, 0.5603], ["C", 0.5029, 0.3355, 0.559], ["C", 0.6667, 0.668, 0.5603], ["C", 0.8324, 0.0007, 0.5605], ["C", 0.6686, 0.1671, 0.5605], ["C", 0.8352, 0.502, 0.5607], ["C", 0.9987, 0.8317, 0.5607], ["C", 0.0029, 0.3341, 0.5622], ["Si", 0.1663, 0.6667, 0.5219], ["Si", 0.3331, 0.9993, 0.521], ["Si", 0.1664, 0.1666, 0.5218], ["Si", 0.3326, 0.4994, 0.5216], ["Si", 0.5, 0.8334, 0.5212], ["Si", 0.5006, 0.3337, 0.5203], ["Si", 0.6667, 0.6673, 0.5212], ["Si", 0.8331, 0.0003, 0.5214], ["Si", 0.6672, 0.1668, 0.521], ["Si", 0.8338, 0.5003, 0.5212], ["Si", 0.9998, 0.8329, 0.5214], ["Si", 0.0011, 0.3336, 0.5223], ["C", 0.1667, 0.5, 0.508], ["C", 0.3333, 0.8333, 0.508], ["C", 0.1667, 1.0, 0.508], ["C", 0.3333, 0.3333, 0.508], ["C", 0.5, 0.6667, 0.508], ["C", 0.5, 0.1667, 0.508], ["C", 0.6667, 0.5, 0.508], ["C", 0.8333, 0.8333, 0.508], ["C", 0.6667, 1.0, 0.508], ["C", 0.8333, 0.3333, 0.508], ["C", 0.0, 0.6667, 0.508], ["C", 0.0, 0.1667, 0.508], ["Si", 0.1667, 0.5, 0.4683], ["Si", 0.3333, 0.8333, 0.4683], ["Si", 0.1667, 1.0, 0.4683], ["Si", 0.3333, 0.3333, 0.4683], ["Si", 0.5, 0.6667, 0.4683], ["Si", 0.5, 0.1667, 0.4683], ["Si", 0.6667, 0.5, 0.4683], ["Si", 0.8333, 0.8333, 0.4683], ["Si", 0.6667, 1.0, 0.4683], ["Si", 0.8333, 0.3333, 0.4683], ["Si", 0.0, 0.6667, 0.4683], ["Si", 0.0, 0.1667, 0.4683], ["C", 0.1667, 0.6667, 0.4551], ["C", 0.3333, 0.0, 0.4551], ["C", 0.1667, 0.1667, 0.4551], ["C", 0.3333, 0.5, 0.4551], ["C", 0.5, 0.8333, 0.4551], ["C", 0.5, 0.3333, 0.4551], ["C", 0.6667, 0.6667, 0.4551], ["C", 0.8333, 0.0, 0.4551], ["C", 0.6667, 0.1667, 0.4551], ["C", 0.8333, 0.5, 0.4551], ["C", 0.0, 0.8333, 0.4551], ["C", 0.0, 0.3333, 0.4551], ["Si", 0.1667, 0.6667, 0.4156], ["Si", 0.3333, 0.0, 0.4156], ["Si", 0.1667, 0.1667, 0.4156], ["Si", 0.3333, 0.5, 0.4156], ["Si", 0.5, 0.8333, 0.4156], ["Si", 0.5, 0.3333, 0.4156], ["Si", 0.6667, 0.6667, 0.4156], ["Si", 0.8333, 0.0, 0.4156], ["Si", 0.6667, 0.1667, 0.4156], ["Si", 0.8333, 0.5, 0.4156], ["Si", 0.0, 0.8333, 0.4156], ["Si", 0.0, 0.3333, 0.4156], ["C", 1.0, 0.5, 0.4025], ["C", 0.1667, 0.8333, 0.4025], ["C", 0.0, 0.0, 0.4025], ["C", 0.1667, 0.3333, 0.4025], ["C", 0.3333, 0.6667, 0.4025], ["C", 0.3333, 0.1667, 0.4025], ["C", 0.5, 0.5, 0.4025], ["C", 0.6667, 0.8333, 0.4025], ["C", 0.5, 1.0, 0.4025], ["C", 0.6667, 0.3333, 0.4025], ["C", 0.8333, 0.6667, 0.4025], ["C", 0.8333, 0.1667, 0.4025], ["Si", 1.0, 0.5, 0.3629], ["Si", 0.1667, 0.8333, 0.3629], ["Si", 0.0, 0.0, 0.3629], ["Si", 0.1667, 0.3333, 0.3629], ["Si", 0.3333, 0.6667, 0.3629], ["Si", 0.3333, 0.1667, 0.3629], ["Si", 0.5, 0.5, 0.3629], ["Si", 0.6667, 0.8333, 0.3629], ["Si", 0.5, 1.0, 0.3629], ["Si", 0.6667, 0.3333, 0.3629], ["Si", 0.8333, 0.6667, 0.3629], ["Si", 0.8333, 0.1667, 0.3629], ["C", 0.1667, 0.6667, 0.3497], ["C", 0.3333, 0.0, 0.3497], ["C", 0.1667, 0.1667, 0.3497], ["C", 0.3333, 0.5, 0.3497], ["C", 0.5, 0.8333, 0.3497], ["C", 0.5, 0.3333, 0.3497], ["C", 0.6667, 0.6667, 0.3497], ["C", 0.8333, 0.0, 0.3497], ["C", 0.6667, 0.1667, 0.3497], ["C", 0.8333, 0.5, 0.3497], ["C", 0.0, 0.8333, 0.3497], ["C", 0.0, 0.3333, 0.3497], ["H", 0.1667, 0.6667, 0.3273], ["H", 0.3333, 0.0, 0.3273], ["H", 0.1667, 0.1667, 0.3273], ["H", 0.3333, 0.5, 0.3273], ["H", 0.5, 0.8333, 0.3273], ["H", 0.5, 0.3333, 0.3273], ["H", 0.6667, 0.6667, 0.3273], ["H", 0.8333, 0.0, 0.3273], ["H", 0.6667, 0.1667, 0.3273], ["H", 0.8333, 0.5, 0.3273], ["H", 0.0, 0.8333, 0.3273], ["H", 0.0, 0.3333, 0.3273], ["Si", 0.9908, 0.4958, 0.9986], ["Si", 0.1653, 0.8351, 0.9981], ["Si", 0.9993, 1.0, 0.0006], ["Si", 0.1695, 0.344, 0.9987], ["Si", 0.3394, 0.6737, 0.9992], ["Si", 0.3317, 0.1734, 0.9983], ["Si", 0.5035, 0.5113, 0.9978], ["Si", 0.6694, 0.8437, 0.9986], ["Si", 0.4976, 0.0036, 0.9991], ["Si", 0.6671, 0.3367, 0.0084], ["Si", 0.8338, 0.6719, 0.9996], ["Si", 0.8418, 0.1715, 0.0001], ["C", 0.1651, 0.6665, 0.0111], ["C", 0.3318, 0.0043, 0.0121], ["C", 0.1659, 0.1723, 0.0124], ["C", 0.3373, 0.5058, 0.0126], ["C", 0.5021, 0.8404, 0.0131], ["C", 0.5007, 0.3401, 0.0122], ["C", 0.6681, 0.6742, 0.0123], ["C", 0.8347, 0.0035, 0.0136], ["C", 0.6695, 0.1692, 0.0126], ["C", 0.8323, 0.5047, 0.0142], ["C", 0.001, 0.8346, 0.0134], ["C", 0.0017, 0.338, 0.0135], ["Si", 0.1666, 0.6665, 0.0516], ["Si", 0.3321, 0.9999, 0.0519], ["Si", 0.1662, 0.1674, 0.0521], ["Si", 0.3341, 0.5012, 0.0522], ["Si", 0.5, 0.8342, 0.0524], ["Si", 0.4992, 0.3348, 0.0531], ["Si", 0.6667, 0.6686, 0.0521], ["Si", 0.8336, 0.0002, 0.0527], ["Si", 0.6672, 0.1659, 0.0532], ["Si", 0.8342, 0.5017, 0.0537], ["Si", 0.0005, 0.8337, 0.0526], ["Si", 0.0011, 0.3342, 0.0526], ["C", 0.1667, 0.5, 0.0658], ["C", 0.3333, 0.8333, 0.0658], ["C", 0.1667, 1.0, 0.0658], ["C", 0.3333, 0.3333, 0.0658], ["C", 0.5, 0.6667, 0.0658], ["C", 0.5, 0.1667, 0.0658], ["C", 0.6667, 0.5, 0.0658], ["C", 0.8333, 0.8333, 0.0658], ["C", 0.6667, 1.0, 0.0658], ["C", 0.8333, 0.3333, 0.0658], ["C", 0.0, 0.6667, 0.0658], ["C", 0.0, 0.1667, 0.0658], ["Si", 0.1667, 0.5, 0.1054], ["Si", 0.3333, 0.8333, 0.1054], ["Si", 0.1667, 1.0, 0.1054], ["Si", 0.3333, 0.3333, 0.1054], ["Si", 0.5, 0.6667, 0.1054], ["Si", 0.5, 0.1667, 0.1054], ["Si", 0.6667, 0.5, 0.1054], ["Si", 0.8333, 0.8333, 0.1054], ["Si", 0.6667, 1.0, 0.1054], ["Si", 0.8333, 0.3333, 0.1054], ["Si", 0.0, 0.6667, 0.1054], ["Si", 0.0, 0.1667, 0.1054], ["C", 0.1667, 0.6667, 0.1186], ["C", 0.3333, 0.0, 0.1186], ["C", 0.1667, 0.1667, 0.1186], ["C", 0.3333, 0.5, 0.1186], ["C", 0.5, 0.8333, 0.1186], ["C", 0.5, 0.3333, 0.1186], ["C", 0.6667, 0.6667, 0.1186], ["C", 0.8333, 0.0, 0.1186], ["C", 0.6667, 0.1667, 0.1186], ["C", 0.8333, 0.5, 0.1186], ["C", 0.0, 0.8333, 0.1186], ["C", 0.0, 0.3333, 0.1186], ["Si", 0.1667, 0.6667, 0.1582], ["Si", 0.3333, 0.0, 0.1582], ["Si", 0.1667, 0.1667, 0.1582], ["Si", 0.3333, 0.5, 0.1582], ["Si", 0.5, 0.8333, 0.1582], ["Si", 0.5, 0.3333, 0.1582], ["Si", 0.6667, 0.6667, 0.1582], ["Si", 0.8333, 0.0, 0.1582], ["Si", 0.6667, 0.1667, 0.1582], ["Si", 0.8333, 0.5, 0.1582], ["Si", 0.0, 0.8333, 0.1582], ["Si", 0.0, 0.3333, 0.1582], ["C", 1.0, 0.5, 0.1712], ["C", 0.1667, 0.8333, 0.1712], ["C", 0.0, 0.0, 0.1712], ["C", 0.1667, 0.3333, 0.1712], ["C", 0.3333, 0.6667, 0.1712], ["C", 0.3333, 0.1667, 0.1712], ["C", 0.5, 0.5, 0.1712], ["C", 0.6667, 0.8333, 0.1712], ["C", 0.5, 1.0, 0.1712], ["C", 0.6667, 0.3333, 0.1712], ["C", 0.8333, 0.6667, 0.1712], ["C", 0.8333, 0.1667, 0.1712], ["Si", 1.0, 0.5, 0.2109], ["Si", 0.1667, 0.8333, 0.2109], ["Si", 0.0, 0.0, 0.2109], ["Si", 0.1667, 0.3333, 0.2109], ["Si", 0.3333, 0.6667, 0.2109], ["Si", 0.3333, 0.1667, 0.2109], ["Si", 0.5, 0.5, 0.2109], ["Si", 0.6667, 0.8333, 0.2109], ["Si", 0.5, 1.0, 0.2109], ["Si", 0.6667, 0.3333, 0.2109], ["Si", 0.8333, 0.6667, 0.2109], ["Si", 0.8333, 0.1667, 0.2109], ["C", 0.1667, 0.6667, 0.2241], ["C", 0.3333, 0.0, 0.2241], ["C", 0.1667, 0.1667, 0.2241], ["C", 0.3333, 0.5, 0.2241], ["C", 0.5, 0.8333, 0.2241], ["C", 0.5, 0.3333, 0.2241], ["C", 0.6667, 0.6667, 0.2241], ["C", 0.8333, 0.0, 0.2241], ["C", 0.6667, 0.1667, 0.2241], ["C", 0.8333, 0.5, 0.2241], ["C", 0.0, 0.8333, 0.2241], ["C", 0.0, 0.3333, 0.2241], ["H", 0.1667, 0.6667, 0.2465], ["H", 0.3333, 0.0, 0.2465], ["H", 0.1667, 0.1667, 0.2465], ["H", 0.3333, 0.5, 0.2465], ["H", 0.5, 0.8333, 0.2465], ["H", 0.5, 0.3333, 0.2465], ["H", 0.6667, 0.6667, 0.2465], ["H", 0.8333, 0.0, 0.2465], ["H", 0.6667, 0.1667, 0.2465], ["H", 0.8333, 0.5, 0.2465], ["H", 0.0, 0.8333, 0.2465], ["H", 0.0, 0.3333, 0.2465], ["Tb", 0.7606, 0.2602, 0.8186], ["Tb", 0.312, 0.4325, 0.7407], ["O", 0.6297, 0.6953, 0.8472], ["O", 0.1761, 0.8568, 0.6087], ["O", 0.922, 0.9619, 0.8571], ["Tb", 0.9918, 0.043, 0.7356], ["O", 0.1337, 0.7744, 0.9049], ["O", 0.1601, 0.833, 0.9638], ["O", 0.1434, 0.7786, 0.7801], ["Tb", 0.3649, 0.5168, 0.6377], ["O", 0.822, 0.8245, 0.7894], ["O", 0.1984, 0.0492, 0.7202], ["O", 0.4838, 0.9649, 0.728], ["Tb", 0.3265, 0.8277, 0.8808], ["Tb", 0.3407, 0.847, 0.6358], ["O", 0.8195, 0.6621, 0.6084], ["O", 0.3106, 0.8161, 0.8363], ["O", 0.0551, 0.154, 0.7759], ["O", 0.7203, 0.1526, 0.8602], ["Tb", 0.0387, 0.1699, 0.9401], ["O", 0.543, 0.2418, 0.8234], ["O", 0.5324, 0.9525, 0.6665], ["O", 0.5061, 0.4895, 0.6069], ["Tb", 0.9663, 0.2949, 0.7636], ["O", 0.1836, 0.4797, 0.7706], ["O", 0.8527, 0.1683, 0.9662], ["O", 0.952, 0.4751, 0.9658], ["O", 0.9862, 0.5002, 0.6095], ["Tb", 0.9118, 0.708, 0.7705], ["Tb", 0.7675, 0.6323, 0.8693], ["Tb", 0.2152, 0.3253, 0.8101], ["Tb", 0.5233, 0.7015, 0.9355], ["O", 0.8804, 0.1398, 0.9062], ["Tb", 0.9821, 0.8242, 0.9343], ["O", 0.4551, 0.6194, 0.7174], ["Tb", 0.5842, 0.2598, 0.8724], ["O", 0.2561, 0.9832, 0.6627], ["O", 0.1822, 0.3292, 0.6111], ["Sr", 0.6853, 0.1898, 0.7087], ["O", 0.1923, 0.7632, 0.7106], ["Sr", 0.9798, 0.3494, 0.87], ["O", 0.2017, 0.3144, 0.8618], ["Sr", 0.6628, 0.4565, 0.9379], ["O", 0.1157, 0.0495, 0.9149], ["O", 0.4341, 0.059, 0.778], ["Sr", 0.6668, 0.5998, 0.7053], ["O", 0.8071, 0.0828, 0.7392], ["Sr", 0.1523, 0.6069, 0.9384], ["O", 0.5184, 0.3326, 0.725], ["Tb", 0.1511, 0.0927, 0.8703], ["Tb", 0.4063, 0.5239, 0.8673], ["O", 0.984, 0.9837, 0.6079], ["O", 0.3508, 0.0579, 0.8709], ["O", 0.0962, 0.2812, 0.723], ["O", 0.669, 0.8591, 0.9644], ["Sr", 0.3396, 0.0455, 0.9326], ["Tb", 0.5506, 0.3118, 0.7716], ["Tb", 0.6815, 0.0869, 0.935], ["Tb", 0.6733, 0.143, 0.6403], ["O", 0.5049, 0.0056, 0.6075], ["O", 0.5566, 0.8979, 0.9052], ["Sr", 0.0408, 0.2304, 0.6731], ["Tb", 0.2753, 0.9252, 0.7446], ["O", 0.5048, 0.0169, 0.9654], ["O", 0.7372, 0.049, 0.8068], ["Tb", 0.5814, 0.6435, 0.8006], ["O", 0.8095, 0.4498, 0.8585], ["O", 0.9744, 0.9807, 0.6686], ["O", 0.9906, 0.9874, 0.9665], ["Tb", 0.1856, 0.0906, 0.6315], ["O", 0.587, 0.2802, 0.6625], ["O", 0.2754, 0.6387, 0.662], ["O", 0.4857, 0.7645, 0.7807], ["O", 0.1781, 0.0974, 0.8226], ["O", 0.2906, 0.2932, 0.6627], ["O", 0.7496, 0.2787, 0.7702], ["O", 0.514, 0.5263, 0.9636], ["Tb", 0.402, 0.775, 0.6988], ["O", 0.3407, 0.1977, 0.9653], ["Tb", 0.9231, 0.0186, 0.8121], ["O", 0.4044, 0.4022, 0.7803], ["Tb", 0.3413, 0.0301, 0.8207], ["O", 0.7059, 0.5358, 0.7821], ["O", 0.595, 0.6134, 0.6571], ["Tb", 0.2736, 0.6752, 0.7987], ["O", 0.851, 0.2765, 0.6706], ["O", 0.3545, 0.5503, 0.8239], ["O", 0.3678, 0.1799, 0.6061], ["O", 0.6049, 0.2237, 0.9173], ["Sr", 0.0073, 0.5284, 0.6566], ["Tb", 0.3842, 0.1958, 0.6879], ["O", 0.3316, 0.6208, 0.8986], ["Tb", 0.6119, 0.9922, 0.7676], ["O", 0.3594, 0.6836, 0.9652], ["Tb", 0.8084, 0.8207, 0.6379], ["O", 0.6668, 0.8347, 0.6083], ["O", 0.9106, 0.7981, 0.7294], ["O", 0.836, 0.6648, 0.9659], ["O", 0.827, 0.1634, 0.609], ["O", 0.3415, 0.6715, 0.6079], ["O", 0.7693, 0.7136, 0.9107], ["Tb", 0.7369, 0.9706, 0.8742], ["O", 0.9956, 0.3172, 0.8163], ["Tb", 0.0569, 0.8428, 0.6896], ["Tb", 0.6625, 0.477, 0.636], ["O", 0.5552, 0.4499, 0.8839], ["O", 0.1667, 0.3594, 0.9649], ["O", 0.8709, 0.6535, 0.6674]]}, "structure_after_r2scan": {"lattice_angstrom": [[9.228, 5.328, 0.0], [-9.228, 5.328, 0.0], [0.0, 0.0, 47.764]], "sites_fractional": [["Si", 0.9907, 0.4963, 0.5757], ["Si", 0.1666, 0.8308, 0.5745], ["Si", 0.9943, 0.9962, 0.5744], ["Si", 0.1662, 0.3326, 0.5762], ["Si", 0.3319, 0.6592, 0.5735], ["Si", 0.3326, 0.1656, 0.5737], ["Si", 0.504, 0.5001, 0.573], ["Si", 0.663, 0.8367, 0.5745], ["Si", 0.4944, 0.9958, 0.5741], ["Si", 0.6636, 0.3306, 0.5649], ["Si", 0.8306, 0.6687, 0.5738], ["Si", 0.836, 0.1689, 0.5749], ["C", 0.1626, 0.6618, 0.5619], ["C", 0.3315, 0.9986, 0.5605], ["C", 0.1634, 0.1647, 0.5617], ["C", 0.3336, 0.4949, 0.5606], ["C", 0.4961, 0.8315, 0.5605], ["C", 0.4976, 0.3311, 0.5592], ["C", 0.6664, 0.6703, 0.5606], ["C", 0.8314, 0.001, 0.5609], ["C", 0.6649, 0.1632, 0.5609], ["C", 0.8295, 0.5008, 0.56], ["C", 0.9995, 0.8315, 0.5611], ["C", 0.0005, 0.3351, 0.5618], ["Si", 0.166, 0.6654, 0.5219], ["Si", 0.3323, 0.9989, 0.5213], ["Si", 0.1653, 0.166, 0.5219], ["Si", 0.3331, 0.499, 0.5214], ["Si", 0.4989, 0.8326, 0.5213], ["Si", 0.4988, 0.3328, 0.5197], ["Si", 0.6667, 0.6683, 0.5213], ["Si", 0.8336, 0.0004, 0.5215], ["Si", 0.6662, 0.1651, 0.5204], ["Si", 0.8334, 0.5011, 0.5201], ["Si", 0.0, 0.8334, 0.5215], ["Si", 0.0013, 0.3338, 0.522], ["C", 0.1667, 0.5, 0.508], ["C", 0.3333, 0.8333, 0.508], ["C", 0.1667, 1.0, 0.508], ["C", 0.3333, 0.3333, 0.508], ["C", 0.5, 0.6667, 0.508], ["C", 0.5, 0.1667, 0.508], ["C", 0.6667, 0.5, 0.508], ["C", 0.8333, 0.8333, 0.508], ["C", 0.6667, 1.0, 0.508], ["C", 0.8333, 0.3333, 0.508], ["C", 0.0, 0.6667, 0.508], ["C", 0.0, 0.1667, 0.508], ["Si", 0.1667, 0.5, 0.4683], ["Si", 0.3333, 0.8333, 0.4683], ["Si", 0.1667, 1.0, 0.4683], ["Si", 0.3333, 0.3333, 0.4683], ["Si", 0.5, 0.6667, 0.4683], ["Si", 0.5, 0.1667, 0.4683], ["Si", 0.6667, 0.5, 0.4683], ["Si", 0.8333, 0.8333, 0.4683], ["Si", 0.6667, 1.0, 0.4683], ["Si", 0.8333, 0.3333, 0.4683], ["Si", 0.0, 0.6667, 0.4683], ["Si", 0.0, 0.1667, 0.4683], ["C", 0.1667, 0.6667, 0.4551], ["C", 0.3333, 0.0, 0.4551], ["C", 0.1667, 0.1667, 0.4551], ["C", 0.3333, 0.5, 0.4551], ["C", 0.5, 0.8333, 0.4551], ["C", 0.5, 0.3333, 0.4551], ["C", 0.6667, 0.6667, 0.4551], ["C", 0.8333, 0.0, 0.4551], ["C", 0.6667, 0.1667, 0.4551], ["C", 0.8333, 0.5, 0.4551], ["C", 0.0, 0.8333, 0.4551], ["C", 0.0, 0.3333, 0.4551], ["Si", 0.1667, 0.6667, 0.4156], ["Si", 0.3333, 0.0, 0.4156], ["Si", 0.1667, 0.1667, 0.4156], ["Si", 0.3333, 0.5, 0.4156], ["Si", 0.5, 0.8333, 0.4156], ["Si", 0.5, 0.3333, 0.4156], ["Si", 0.6667, 0.6667, 0.4156], ["Si", 0.8333, 0.0, 0.4156], ["Si", 0.6667, 0.1667, 0.4156], ["Si", 0.8333, 0.5, 0.4156], ["Si", 0.0, 0.8333, 0.4156], ["Si", 0.0, 0.3333, 0.4156], ["C", 1.0, 0.5, 0.4025], ["C", 0.1667, 0.8333, 0.4025], ["C", 0.0, 0.0, 0.4025], ["C", 0.1667, 0.3333, 0.4025], ["C", 0.3333, 0.6667, 0.4025], ["C", 0.3333, 0.1667, 0.4025], ["C", 0.5, 0.5, 0.4025], ["C", 0.6667, 0.8333, 0.4025], ["C", 0.5, 1.0, 0.4025], ["C", 0.6667, 0.3333, 0.4025], ["C", 0.8333, 0.6667, 0.4025], ["C", 0.8333, 0.1667, 0.4025], ["Si", 1.0, 0.5, 0.3629], ["Si", 0.1667, 0.8333, 0.3629], ["Si", 0.0, 0.0, 0.3629], ["Si", 0.1667, 0.3333, 0.3629], ["Si", 0.3333, 0.6667, 0.3629], ["Si", 0.3333, 0.1667, 0.3629], ["Si", 0.5, 0.5, 0.3629], ["Si", 0.6667, 0.8333, 0.3629], ["Si", 0.5, 1.0, 0.3629], ["Si", 0.6667, 0.3333, 0.3629], ["Si", 0.8333, 0.6667, 0.3629], ["Si", 0.8333, 0.1667, 0.3629], ["C", 0.1667, 0.6667, 0.3497], ["C", 0.3333, 0.0, 0.3497], ["C", 0.1667, 0.1667, 0.3497], ["C", 0.3333, 0.5, 0.3497], ["C", 0.5, 0.8333, 0.3497], ["C", 0.5, 0.3333, 0.3497], ["C", 0.6667, 0.6667, 0.3497], ["C", 0.8333, 0.0, 0.3497], ["C", 0.6667, 0.1667, 0.3497], ["C", 0.8333, 0.5, 0.3497], ["C", 0.0, 0.8333, 0.3497], ["C", 0.0, 0.3333, 0.3497], ["H", 0.1667, 0.6667, 0.3273], ["H", 0.3333, 0.0, 0.3273], ["H", 0.1667, 0.1667, 0.3273], ["H", 0.3333, 0.5, 0.3273], ["H", 0.5, 0.8333, 0.3273], ["H", 0.5, 0.3333, 0.3273], ["H", 0.6667, 0.6667, 0.3273], ["H", 0.8333, 0.0, 0.3273], ["H", 0.6667, 0.1667, 0.3273], ["H", 0.8333, 0.5, 0.3273], ["H", 0.0, 0.8333, 0.3273], ["H", 0.0, 0.3333, 0.3273], ["Si", 0.9896, 0.4936, 0.999], ["Si", 0.1663, 0.831, 0.9986], ["Si", 0.9977, 0.9941, 0.001], ["Si", 0.1704, 0.3441, 0.9993], ["Si", 0.3409, 0.6708, 0.9992], ["Si", 0.3294, 0.1682, 0.9981], ["Si", 0.5039, 0.5053, 0.9985], ["Si", 0.6689, 0.8399, 0.9993], ["Si", 0.4994, 0.0009, 0.0], ["Si", 0.6676, 0.333, 0.0087], ["Si", 0.8322, 0.668, 0.9999], ["Si", 0.846, 0.1697, 0.0005], ["C", 0.166, 0.6633, 0.0112], ["C", 0.3323, 0.0017, 0.0122], ["C", 0.1646, 0.1694, 0.0121], ["C", 0.3388, 0.5037, 0.0129], ["C", 0.502, 0.8372, 0.0134], ["C", 0.4994, 0.3342, 0.0122], ["C", 0.6675, 0.6709, 0.0126], ["C", 0.8348, 1.0, 0.0139], ["C", 0.6717, 0.1669, 0.0128], ["C", 0.8315, 0.5022, 0.0145], ["C", 0.0012, 0.8305, 0.0135], ["C", 0.0027, 0.3374, 0.0139], ["Si", 0.1668, 0.6655, 0.0516], ["Si", 0.332, 0.9994, 0.052], ["Si", 0.1658, 0.1668, 0.052], ["Si", 0.3345, 0.5011, 0.0523], ["Si", 0.4998, 0.8333, 0.0525], ["Si", 0.4991, 0.3337, 0.0532], ["Si", 0.6665, 0.6681, 0.0522], ["Si", 0.8337, 0.9996, 0.0529], ["Si", 0.6678, 0.1659, 0.0534], ["Si", 0.8339, 0.5013, 0.0539], ["Si", 0.0002, 0.8328, 0.0526], ["Si", 0.0012, 0.3342, 0.0528], ["C", 0.1667, 0.5, 0.0658], ["C", 0.3333, 0.8333, 0.0658], ["C", 0.1667, 1.0, 0.0658], ["C", 0.3333, 0.3333, 0.0658], ["C", 0.5, 0.6667, 0.0658], ["C", 0.5, 0.1667, 0.0658], ["C", 0.6667, 0.5, 0.0658], ["C", 0.8333, 0.8333, 0.0658], ["C", 0.6667, 1.0, 0.0658], ["C", 0.8333, 0.3333, 0.0658], ["C", 0.0, 0.6667, 0.0658], ["C", 0.0, 0.1667, 0.0658], ["Si", 0.1667, 0.5, 0.1054], ["Si", 0.3333, 0.8333, 0.1054], ["Si", 0.1667, 1.0, 0.1054], ["Si", 0.3333, 0.3333, 0.1054], ["Si", 0.5, 0.6667, 0.1054], ["Si", 0.5, 0.1667, 0.1054], ["Si", 0.6667, 0.5, 0.1054], ["Si", 0.8333, 0.8333, 0.1054], ["Si", 0.6667, 1.0, 0.1054], ["Si", 0.8333, 0.3333, 0.1054], ["Si", 0.0, 0.6667, 0.1054], ["Si", 0.0, 0.1667, 0.1054], ["C", 0.1667, 0.6667, 0.1186], ["C", 0.3333, 0.0, 0.1186], ["C", 0.1667, 0.1667, 0.1186], ["C", 0.3333, 0.5, 0.1186], ["C", 0.5, 0.8333, 0.1186], ["C", 0.5, 0.3333, 0.1186], ["C", 0.6667, 0.6667, 0.1186], ["C", 0.8333, 0.0, 0.1186], ["C", 0.6667, 0.1667, 0.1186], ["C", 0.8333, 0.5, 0.1186], ["C", 0.0, 0.8333, 0.1186], ["C", 0.0, 0.3333, 0.1186], ["Si", 0.1667, 0.6667, 0.1582], ["Si", 0.3333, 0.0, 0.1582], ["Si", 0.1667, 0.1667, 0.1582], ["Si", 0.3333, 0.5, 0.1582], ["Si", 0.5, 0.8333, 0.1582], ["Si", 0.5, 0.3333, 0.1582], ["Si", 0.6667, 0.6667, 0.1582], ["Si", 0.8333, 0.0, 0.1582], ["Si", 0.6667, 0.1667, 0.1582], ["Si", 0.8333, 0.5, 0.1582], ["Si", 0.0, 0.8333, 0.1582], ["Si", 0.0, 0.3333, 0.1582], ["C", 1.0, 0.5, 0.1712], ["C", 0.1667, 0.8333, 0.1712], ["C", 0.0, 0.0, 0.1712], ["C", 0.1667, 0.3333, 0.1712], ["C", 0.3333, 0.6667, 0.1712], ["C", 0.3333, 0.1667, 0.1712], ["C", 0.5, 0.5, 0.1712], ["C", 0.6667, 0.8333, 0.1712], ["C", 0.5, 1.0, 0.1712], ["C", 0.6667, 0.3333, 0.1712], ["C", 0.8333, 0.6667, 0.1712], ["C", 0.8333, 0.1667, 0.1712], ["Si", 1.0, 0.5, 0.2109], ["Si", 0.1667, 0.8333, 0.2109], ["Si", 0.0, 0.0, 0.2109], ["Si", 0.1667, 0.3333, 0.2109], ["Si", 0.3333, 0.6667, 0.2109], ["Si", 0.3333, 0.1667, 0.2109], ["Si", 0.5, 0.5, 0.2109], ["Si", 0.6667, 0.8333, 0.2109], ["Si", 0.5, 1.0, 0.2109], ["Si", 0.6667, 0.3333, 0.2109], ["Si", 0.8333, 0.6667, 0.2109], ["Si", 0.8333, 0.1667, 0.2109], ["C", 0.1667, 0.6667, 0.2241], ["C", 0.3333, 0.0, 0.2241], ["C", 0.1667, 0.1667, 0.2241], ["C", 0.3333, 0.5, 0.2241], ["C", 0.5, 0.8333, 0.2241], ["C", 0.5, 0.3333, 0.2241], ["C", 0.6667, 0.6667, 0.2241], ["C", 0.8333, 0.0, 0.2241], ["C", 0.6667, 0.1667, 0.2241], ["C", 0.8333, 0.5, 0.2241], ["C", 0.0, 0.8333, 0.2241], ["C", 0.0, 0.3333, 0.2241], ["H", 0.1667, 0.6667, 0.2465], ["H", 0.3333, 0.0, 0.2465], ["H", 0.1667, 0.1667, 0.2465], ["H", 0.3333, 0.5, 0.2465], ["H", 0.5, 0.8333, 0.2465], ["H", 0.5, 0.3333, 0.2465], ["H", 0.6667, 0.6667, 0.2465], ["H", 0.8333, 0.0, 0.2465], ["H", 0.6667, 0.1667, 0.2465], ["H", 0.8333, 0.5, 0.2465], ["H", 0.0, 0.8333, 0.2465], ["H", 0.0, 0.3333, 0.2465], ["Tb", 0.7803, 0.2037, 0.818], ["Tb", 0.3312, 0.3669, 0.7422], ["O", 0.6497, 0.6431, 0.8443], ["O", 0.1798, 0.8382, 0.6089], ["O", 0.9341, 0.894, 0.8607], ["Tb", 0.9875, 0.9548, 0.7431], ["O", 0.1412, 0.754, 0.9055], ["O", 0.1624, 0.8256, 0.9644], ["O", 0.1547, 0.7184, 0.7799], ["Tb", 0.3667, 0.4554, 0.6379], ["O", 0.8777, 0.7908, 0.7814], ["O", 0.1928, 0.9818, 0.7217], ["O", 0.4978, 0.9147, 0.7278], ["Tb", 0.3398, 0.7951, 0.8827], ["Tb", 0.347, 0.8045, 0.6362], ["O", 0.8245, 0.6643, 0.6082], ["O", 0.3216, 0.7711, 0.838], ["O", 0.0621, 0.0995, 0.7811], ["O", 0.7515, 0.1204, 0.8614], ["Tb", 0.0692, 0.1641, 0.9422], ["O", 0.5673, 0.1974, 0.8246], ["O", 0.5422, 0.8896, 0.6659], ["O", 0.5226, 0.4869, 0.6063], ["Tb", 0.9844, 0.2375, 0.7639], ["O", 0.2039, 0.421, 0.7731], ["O", 0.8689, 0.1676, 0.9669], ["O", 0.9479, 0.4732, 0.9662], ["O", 0.9477, 0.4886, 0.6085], ["Tb", 0.9248, 0.6286, 0.7675], ["Tb", 0.7941, 0.6182, 0.8716], ["Tb", 0.2211, 0.275, 0.8127], ["Tb", 0.5318, 0.6838, 0.9362], ["O", 0.9015, 0.1163, 0.9091], ["Tb", 0.9868, 0.8103, 0.9354], ["O", 0.4629, 0.5583, 0.718], ["Tb", 0.6154, 0.2382, 0.8737], ["O", 0.2664, 0.9284, 0.6648], ["O", 0.1738, 0.3393, 0.6106], ["Sr", 0.7019, 0.1332, 0.7094], ["O", 0.2046, 0.7041, 0.7133], ["Sr", 0.0003, 0.3285, 0.8711], ["O", 0.2224, 0.2715, 0.8634], ["Sr", 0.6672, 0.4344, 0.9392], ["O", 0.1312, 0.0304, 0.9167], ["O", 0.4518, 0.0032, 0.7799], ["Sr", 0.6711, 0.5349, 0.7044], ["O", 0.8206, 0.0182, 0.7386], ["Sr", 0.1527, 0.5786, 0.9393], ["O", 0.503, 0.2778, 0.7277], ["Tb", 0.1694, 0.0476, 0.8721], ["Tb", 0.4236, 0.4866, 0.869], ["O", 0.9821, 0.9788, 0.6087], ["O", 0.3729, 0.0247, 0.8725], ["O", 0.1096, 0.2167, 0.7284], ["O", 0.6696, 0.8548, 0.965], ["Sr", 0.351, 0.0287, 0.9338], ["Tb", 0.5629, 0.2554, 0.7733], ["Tb", 0.6923, 0.0636, 0.9376], ["Tb", 0.6738, 0.0909, 0.6412], ["O", 0.4953, 0.994, 0.6084], ["O", 0.5681, 0.8759, 0.9061], ["Sr", 0.0391, 0.142, 0.6824], ["Tb", 0.2882, 0.8723, 0.7452], ["O", 0.5124, 0.0141, 0.9664], ["O", 0.7717, 0.0053, 0.805], ["Tb", 0.5812, 0.5769, 0.8006], ["O", 0.8375, 0.433, 0.8659], ["O", 0.9761, 0.904, 0.6669], ["O", 0.9882, 0.9735, 0.967], ["Tb", 0.1745, 0.0179, 0.6326], ["O", 0.6013, 0.2386, 0.6628], ["O", 0.2858, 0.588, 0.6616], ["O", 0.4981, 0.712, 0.7817], ["O", 0.1869, 0.042, 0.8248], ["O", 0.2844, 0.2358, 0.6645], ["O", 0.763, 0.2253, 0.7683], ["O", 0.5161, 0.5097, 0.9643], ["Tb", 0.4089, 0.7138, 0.699], ["O", 0.328, 0.1832, 0.9646], ["Tb", 0.9354, 0.9425, 0.8141], ["O", 0.4173, 0.3442, 0.7843], ["Tb", 0.3599, 0.9858, 0.8227], ["O", 0.718, 0.481, 0.7844], ["O", 0.6298, 0.5804, 0.6573], ["Tb", 0.2823, 0.6207, 0.7999], ["O", 0.8594, 0.1952, 0.6712], ["O", 0.3707, 0.5034, 0.8255], ["O", 0.3452, 0.1765, 0.6072], ["O", 0.6195, 0.2033, 0.919], ["Sr", 0.024, 0.43, 0.6487], ["Tb", 0.3913, 0.1433, 0.6875], ["O", 0.3405, 0.5871, 0.8992], ["Tb", 0.6246, 0.9366, 0.7675], ["O", 0.3642, 0.6794, 0.9651], ["Tb", 0.7858, 0.7994, 0.637], ["O", 0.6625, 0.8483, 0.6086], ["O", 0.9092, 0.7153, 0.7273], ["O", 0.8302, 0.6567, 0.9662], ["O", 0.831, 0.1775, 0.6084], ["O", 0.3366, 0.6452, 0.6071], ["O", 0.7624, 0.7169, 0.9104], ["Tb", 0.7688, 0.9411, 0.8808], ["O", 0.0191, 0.3021, 0.8193], ["Tb", 0.0588, 0.7659, 0.6893], ["Tb", 0.7269, 0.4655, 0.6362], ["O", 0.5787, 0.4251, 0.8867], ["O", 0.1727, 0.3653, 0.9655], ["O", 0.8933, 0.5595, 0.6686]]}, "definitions": "The barrier for holes is the channel's valence edge less the insulator's, and that for electrons is the insulator's conduction edge less the channel's. By our own rule, the glass's valence edge passes over one filled level for every 20 anions, which in oxides usually puts it 0.2 to 0.7 eV under the highest, and with nitrogen can put it further. Its conduction edge passes over up to as many empty levels that are spread over fewer than ten atoms.", "run_times": ["r²SCAN and HSE06 on the channel's crystal in our DFT code (8 atoms): 8 s on 16 vCPUs (Intel Xeon).", "melt, quench and vibrations of the glass with PET-MAD, 6 runs (96 atoms): 1,608 to 1,834 s each on 4 vCPUs (AMD EPYC).", "r²SCAN relaxation of the glass in our DFT code, 6 runs (96 atoms): 208 to 1,047 s each on 16 vCPUs (Intel Xeon).", "levels of the glass in our DFT code, once with HSE06 and twice with dielectric-dependent PBE0, 6 runs (96 atoms): 260 to 609 s each on 16 vCPUs (Intel Xeon).", "melt and quench of the insulator on the channel with PET-MAD, 10 runs (276 atoms): 628 to 2,220 s each on 16 vCPUs (AMD EPYC, Intel Xeon).", "r²SCAN relaxation of the stack in our DFT code, 10 runs (372 atoms): 329 to 568 s each on 16 vCPUs (Intel Xeon)."]}